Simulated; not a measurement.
{"formula": "CsReF8", "space_group": "P4/nmm", "property": "Bader charges", "method": {"name": "r²SCAN, with Bader's analysis of the density", "program": "our DFT code", "known_error": "In our tests on over 100 crystals, our DFT code's and VASP's mean charges of an element differed by 0.01 e in the median, and by about 0.3 e at most, in perchlorates, where our DFT code's match a calculation with all the electrons."}, "notes": ["A Bader charge is not an oxidation state: in a salt it's usually smaller, and in an alloy it also counts how the atoms share the space.", "Our own script averages the atoms' charges, and gives any maximum of the density on a bond between two like atoms of a non-metal or metalloid to those atoms.", "The values leave out spin–orbit coupling.", "The remaining notes are on the crystal's structure and ground state.", "The gap of a halide in r²SCAN is typically 25 to 35% too narrow, by our tests."], "values": {"mean_charges_e": {"Cs": 0.97, "Re": 3.54, "F": -0.56}, "mean_basin_volumes_Å3": {"Cs": 34.7, "Re": 7.5, "F": 14.4}}, "structure": {"origin_choice": 2, "cell": {"a": 7.871, "c": 5.106}, "sites": [["Cs", "2a", 0.75, 0.25, 0], ["Re", "2c", 0.25, 0.25, 0.3856], ["F", "8i", 0.25, 0.0467, 0.583], ["F", "8j", 0.1068, 0.1068, 0.1816]], "relaxed_in": "r²SCAN", "starting_structure": "a calculated one from the Materials Project"}, "ground_state": {"method": "r²SCAN", "program": "our DFT code", "energy_above_hull_meV_per_atom": 0, "magnetic_order": "none"}, "run_times": {"this_property": ["Our DFT code, r²SCAN single point with Bader charges (20 atoms, 128 k-points): 26 s on 4 vCPUs (AMD EPYC)."]}}